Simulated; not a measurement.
{"formula": "Ag8GeS6", "space_group": "Pna2_1", "property": "point defect", "of": {"defect": "S vacancy", "site": ["S", "4a", 0.1204, 0.2709, -0.0056]}, "method": {"name": "r²SCAN supercell at one k-point, searched from several starting structures in PBEsol, corrected for its size, and set against HSE06's band edges", "program": "VASP 6.6.1, with our DFT code for the band edges and the permittivity, and pydefect 0.10.1 for the correction", "known_error": "Seven anion vacancies' levels were 0.6 eV from measured ones on average; formation energies were 0.5 eV off for Schottky and Frenkel pairs, nearly all in halides, and a like calculation of neutral oxygen vacancies was 0.8 eV off."}, "notes": ["The remaining notes are on the crystal's structure and ground state.", "r²SCAN puts Cu's and Ag's filled d levels too high, so such a compound's gap is typically 0.6 to 1.1 eV too narrow, and can close."], "caution": "Some of these results are doubtful; see the notes after them.", "structure": {"cell": {"a": 15.187, "b": 7.489, "c": 10.618}, "sites": [["Ag", "4a", 0.0137, 0.0175, 0], ["Ag", "4a", 0.059, 0.2337, 0.2236], ["Ag", "4a", 0.0683, 0.5725, 0.9048], ["Ag", "4a", 0.0911, 0.6064, 0.5825], ["Ag", "4a", 0.1324, 0.2698, 0.7582], ["Ag", "4a", 0.2234, 0.0057, 0.9714], ["Ag", "4a", 0.2305, 0.8765, 0.5755], ["Ag", "4a", 0.2407, 0.6353, 0.7945], ["Ge", "4a", 0.1234, 0.7317, 0.2372], ["S", "4a", 0.004, 0.7274, 0.1164], ["S", "4a", 0.1139, 0.8259, 0.7549], ["S", "4a", 0.1204, 0.2709, -0.0056], ["S", "4a", 0.1217, 0.4942, 0.3631], ["S", "4a", 0.1276, 0.9727, 0.3612], ["S", "4a", 0.2402, 0.7286, 0.1125]], "relaxed_in": "r²SCAN", "starting_structure": "a measured one from the Crystallography Open Database"}, "values": {"host_band_gap_eV": 1.53, "stable_charges": [2, 0], "further_charges_may_be_stable": true, "transition_levels": [{"charges": "+2/0", "above_valence_band_eV": 0.29, "below_conduction_band_eV": 1.24}], "formation_energy_with_fermi_level_at_valence_band_top_eV": {"+2": -0.05, "0": 0.53}, "formation_energy_with_fermi_level_in_mid_gap_eV": 0.53, "growth_for_these_energies": {"favours_the_defect": "most", "chemical_potentials_from_elements_at_0_K_eV": {"S": -0.53}, "in_equilibrium_with": ["elemental Ag", "solid Ag₁₀Ge₃S₁₁ (structure by analogy)"]}, "opposite_growth": {"chemical_potentials_from_elements_at_0_K_eV": {"S": 0.0}, "in_equilibrium_with": ["elemental S"], "adds_to_formation_energy_eV": 0.52}}, "ground_state": {"method": "r²SCAN", "program": "our DFT code", "energy_above_hull_meV_per_atom": 0, "magnetic_order": "none"}, "notes_on_the_results": {"notes": ["Charges from +2 to 0 were calculated, in a supercell of 120 atoms whose images lie 13.0 Å apart. There, at one mean-value k-point, away from Γ, VASP relaxed eight defect structures with PBEsol, and then, with r²SCAN, the best at each charge that the defect held. A relaxation stops, often at its first step in the second functional, once it is predicted to gain under 4 meV more in the first or 8 meV in the second, and that gain is counted. One that runs out of steps may have up to 50 meV left. The size correction (after Kumagai and Oba) uses a static permittivity taken as 13.6 to 17.6 by axis. In our DFT code's perturbation theory with r²SCAN a polar vibration is too near zero in frequency to fix the permittivity, and that vibration is taken as real and very soft. Of three sites it is on the one that is lowest at a charge of +2, by 0.77 and 1.00 eV in PBEsol. Its other charges were started only there, and on another site its levels may differ. Of the six sites that S has, only three were calculated.", "Aligned by the mean electrostatic potential, HSE06's valence-band top lies 0.49 eV below r²SCAN's, and its conduction-band bottom 0.10 eV above r²SCAN's, whose gap is 0.94 eV with the supercell's settings. Unless it is said below, a deep level stays put while those edges move, so its depth changes by that edge's shift.", "The level (+2/0) takes more than one electron at once, and there the charge +1 lies at most 0.29 eV higher (which is what a free hole adds to the charge of 0), so the size of any negative U isn't known.", "At a charge of +2, one Ag atom nearby moves 1.4 Å away from the site, and then has 3 S at 2.47 to 2.57 Å and 2 Ag at 2.92 Å, while 5 other Ag atoms move 0.9 to 1.4 Å. At a charge of 0, one Ag atom nearby moves 1.2 Å, and then has 3 S at 2.44 to 2.79 Å and 4 Ag at 2.89 to 2.97 Å, while 6 other Ag atoms move 0.6 to 0.9 Å.", "No run was made at a negative charge, since the search stops where PBEsol shows no level of the defect's own for more electrons, so such a state isn't ruled out. That near the valence-band top, and at so high a charge, (+2/0) may not lie in the gap at all, given the error of the correction for the cell's size.", "With the Fermi level less than 0.03 eV above the valence-band top its energy is below zero, so it would form until it had pushed the Fermi level back.", "The level (+2/0) lies inside r²SCAN's own valence band, and would leave the gap if it moved with that edge to HSE06's. Only the nearest neighbours are listed, so longer bonds may be left out."]}, "run_times": {"this_property": ["Our DFT code, r²SCAN single point (60 atoms, 12 k-points): 22 s on 16 vCPUs (AMD EPYC).", "Our DFT code, HSE06 single point (60 atoms, 4 k-points): 5.1 min on 32 vCPUs (AMD EPYC).", "Our DFT code, r²SCAN single point with band energies (60 atoms, 16 k-points, bands at 4 k-points): 32 s on 16 vCPUs (AMD EPYC).", "Our DFT code, r²SCAN DFPT Γ-point phonons, permittivity and Born charges with their ground state (60 atoms, 24 k-points, 90-point k-mesh for the density and further k-points of its own for the field's response): 20 min on 32 vCPUs (AMD EPYC).", "pydefect, finite-size charge corrections, 7 runs: 2 to 4 s each on 4 vCPUs (AMD EPYC), summing to 19 s.", "Its runs, timed or not, include those on the perfect crystal, and any on an element, but not those behind its hull of competing phases."]}}